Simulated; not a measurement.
{"formula": "Ca2MnTe3", "space_group": "Cmcm", "property": "magnetic ordering temperature, exchange couplings and magnons", "method": {"name": "r²SCAN linear response, with a classical Monte Carlo", "program": "The DFT code and UppASD 6.0.2"}, "notes": ["These values belong to the calculated collinear order, which may well not be the real one, and another order would have others.", "The spins are turned slightly, with all the electrons free to relax, and the energy is mapped on E = −Σ J e·e over pairs of unit vectors, so a positive J favours parallel spins.", "The model leaves out anisotropy, which can hold a collinear order against a small gain.", "The Curie–Weiss temperature is much rougher than an ordering temperature, and can have the wrong sign where couplings compete.", "A coupling's neighbours are the number of such pairs that an atom of its first site has, on average.", "With the same couplings, quantum spins S would have mean-field and Curie–Weiss temperatures (S + 1)/S times as large as these classical ones.", "The values leave out spin–orbit coupling.", "The remaining notes are on the crystal's structure and ground state.", "Without a U, the gap in r²SCAN+rVV10 of a compound with moments on an open d shell can be several times too narrow.", "With spin–orbit coupling a gap in r²SCAN+rVV10 is usually too narrow, so it needn't be nearer the real one than the gap without.", "r²SCAN+rVV10 can choose the wrong magnetic order, or give one to a crystal that really has none."], "caution": "The crystal's structure or ground state is in some doubt; see the notes after the results.", "values": {"neel_temperature_K": null, "mean_field_temperature_K": 195, "curie_weiss_temperature_K": -248, "model_keeps_the_order": false, "magnon_bandwidth_meV": null, "mean_spins_with_what_they_induce_μB": {"Mn": 4.9}, "chief_couplings": [{"pair": "Mn–Mn", "distance_Å": 4.33, "neighbours": 2, "spins": "opposed", "J_meV": -20.1}, {"pair": "Mn–Mn", "distance_Å": 5.96, "neighbours": 2, "spins": "parallel", "J_meV": -2.0}, {"pair": "Mn–Mn", "distance_Å": 7.37, "neighbours": 4, "spins": "opposed", "J_meV": -3.5}, {"pair": "Mn–Mn", "distance_Å": 7.47, "neighbours": 4, "spins": "half opposed", "J_meV": -1.2}]}, "structure": {"cell": {"a": 4.328, "b": 14.289, "c": 11.849}, "sites": [["Ca", "4a", 0, 0, 0], ["Ca", "4c", 0, 0.2351, 0.25], ["Mn", "4c", 0, 0.5241, 0.25], ["Te", "4c", 0, 0.9079, 0.25], ["Te", "8f", 0, 0.3545, 0.5767]], "relaxed_in": "r²SCAN+rVV10", "starting_structure": "a calculated one from the Open Quantum Materials Database"}, "ground_state": {"method": "r²SCAN+rVV10", "program": "dft", "energy_above_hull_meV_per_atom": 83, "magnetic_order": "antiferromagnetic"}, "notes_on_the_results": {"notes": ["In this calculation it is an insulator.", "All of one atom's couplings add up to: Mn +50.3 meV. In such a sum each counts as positive where it favours this order. The model fades them out between 7 and 14 Å, and each sum is of the faded ones, though the chief couplings are given whole. In the model, parallel spins lie 57 meV per spin above this order, with the structure held.", "Cooling periodic samples in UppASD finds nothing that counts as another order, but minimising the model's energy in our own scripts finds a coplanar state, such as a spiral, 0.04 meV per spin below this order. That gain is 0.2% of that state's energy. In that state the Mn–Mn pairs at 7.47 Å that are parallel in this order have a mean cosine of −0.03, and the Mn–Mn pairs at 7.47 Å that are opposed in this order have a mean cosine of −0.03.", "In a classical Monte Carlo (UppASD) a sample that wasn't shaped for the lower state orders at 38 K, against 195 K in mean field. Since that state isn't the collinear order that was calculated, only the mean-field figure, which is nearly the same for both, is given as a value. In one direction the order has next to no stiffness, so the Monte Carlo's figure depends much on the shape of the sample that was simulated, and isn't given as a value.", "The response is on a k-mesh of 24 points, with a smearing of 0.05 eV.", "For Cr, Mn, Fe and Ni, r²SCAN's couplings are usually too strong (judging by Alaei et al., arXiv:2504.15764). Classical spins order too low, which partly hides that in the temperature.", "The remaining notes are on the crystal's structure and ground state.", "The ground state's band edges weren't searched for again with spin–orbit coupling, so its gap with that may be too wide."]}, "run_times": {"this_property": ["r²SCAN single point (24 atoms, 24 k-points, spin-polarised, light settings): 16 s on 16 vCPUs (AMD EPYC).", "r²SCAN single point with exchange couplings (24 atoms, 24 k-points, spin-polarised): 7.5 min on 16 vCPUs (Intel Xeon).", "UppASD, classical Heisenberg Monte Carlo temperature scan with the model's ground state and spin waves (4 spins and 108 couplings per cell, supercells of some thousands of spins): 4.6 min on 2 vCPUs (AMD EPYC).", "Together these used 2.2 vCPU-hours."]}}